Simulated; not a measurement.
{"series": "Sc on In in In₂O₃", "what_changes": "the dopant's concentration, and with it the shape of its ordered array", "about": "These values are gathered from the members' own records, and the series may have further members that aren't given here. A pair of members is compared in the methods that have both. The methods disagree on it if two put it in opposite orders, each by more than any stated margin, and it's otherwise too close to tell if one is within that margin. Signs are counted likewise. A percentage is null where the mean size is within the margin. Agreement between methods doesn't show that they're right.", "quantities": [{"quantity": "free electrons for each dopant, with holes negative", "methods_and_checks": ["Plane-wave PAW calculations in VASP 6.6.1 (our patched build) of ordered supercells with the undoped lattice, on r²SCAN's structures (with rVV10 in a layered host), with no spin–orbit coupling. Our own script unfolds their bands onto the host's."], "members": [{"member": "1.56% of the In sites (4.8×10²⁰ cm⁻³)", "note": "It takes the site In 24d, beside 6 O. Another site or form lies close, and the other methods might prefer it. ", "r²SCAN": 0.0, "TASK": 0.0, "LAK": 0.0}, {"member": "3.12% of the In sites (9.5×10²⁰ cm⁻³)", "note": "It takes the site In 24d, beside 6 O. Another site or form lies close, and the other methods might prefer it. ", "HSE06": 0.0, "r²SCAN": 0.0, "TASK": 0.0, "LAK": 0.0}, {"member": "6.25% of the In sites (1.9×10²¹ cm⁻³)", "note": "It takes the site In 24d, beside 6 O. Another site or form lies close, and the other methods might prefer it. ", "HSE06": 0.0, "r²SCAN": 0.0, "TASK": 0.0, "LAK": 0.0}], "agreement": {"margin": 0.15, "all methods": {"on_each_member's_sign": {"agree": 0, "disagree": 0, "too_close_to_tell": 3}, "on_each_pair's_order": {"agree": 0, "disagree": 0, "too_close_to_tell": 3}}, "TASK against r²SCAN": {"on_each_member's_sign": {"agree": 0, "disagree": 0, "too_close_to_tell": 3}, "on_each_pair's_order": {"agree": 0, "disagree": 0, "too_close_to_tell": 3}, "mean_difference": 0.0, "mean_absolute_difference_as_percent_of_the_mean_size": null, "mean_absolute_difference_in_changes_between_members_as_percent_of_their_mean_size": null}, "LAK against r²SCAN": {"on_each_member's_sign": {"agree": 0, "disagree": 0, "too_close_to_tell": 3}, "on_each_pair's_order": {"agree": 0, "disagree": 0, "too_close_to_tell": 3}, "mean_difference": 0.0, "mean_absolute_difference_as_percent_of_the_mean_size": null, "mean_absolute_difference_in_changes_between_members_as_percent_of_their_mean_size": null}, "HSE06 against r²SCAN": {"on_each_member's_sign": {"agree": 0, "disagree": 0, "too_close_to_tell": 2}, "on_each_pair's_order": {"agree": 0, "disagree": 0, "too_close_to_tell": 1}, "mean_difference": 0.0, "mean_absolute_difference_as_percent_of_the_mean_size": null, "mean_absolute_difference_in_changes_between_members_as_percent_of_their_mean_size": null}}}, {"quantity": "the gap between the cell's own filled and empty bands, at the undoped lattice, in eV", "methods_and_checks": ["Plane-wave PAW calculations in VASP 6.6.1 (our patched build) of ordered supercells with the undoped lattice, on r²SCAN's structures (with rVV10 in a layered host), with no spin–orbit coupling. Our own script unfolds their bands onto the host's. It's over the k-points that were run, and counts the dopant's own bands. It's negative where they overlap, and isn't given where the carriers are clearly free or a band is partly filled. "], "members": [{"member": "1.56% of the In sites (4.8×10²⁰ cm⁻³)", "note": "It takes the site In 24d, beside 6 O. Another site or form lies close, and the other methods might prefer it. ", "r²SCAN": 1.687, "TASK": 2.705, "LAK": 1.955}, {"member": "3.12% of the In sites (9.5×10²⁰ cm⁻³)", "note": "It takes the site In 24d, beside 6 O. Another site or form lies close, and the other methods might prefer it. ", "HSE06": 2.663, "r²SCAN": 1.728, "TASK": 2.752, "LAK": 1.989}, {"member": "6.25% of the In sites (1.9×10²¹ cm⁻³)", "note": "It takes the site In 24d, beside 6 O. Another site or form lies close, and the other methods might prefer it. ", "HSE06": 2.743, "r²SCAN": 1.812, "TASK": 2.831, "LAK": 2.069}], "agreement": {"margin": 0.01, "all methods": {"on_each_member's_sign": {"agree": 3, "disagree": 0}, "on_each_pair's_order": {"agree": 3, "disagree": 0}}, "TASK against r²SCAN": {"on_each_member's_sign": {"agree": 3, "disagree": 0}, "on_each_pair's_order": {"agree": 3, "disagree": 0}, "mean_difference": 1.02, "mean_absolute_difference_as_percent_of_the_mean_size": 58.6, "mean_absolute_difference_in_changes_between_members_as_percent_of_their_mean_size": 4.8}, "LAK against r²SCAN": {"on_each_member's_sign": {"agree": 3, "disagree": 0}, "on_each_pair's_order": {"agree": 3, "disagree": 0}, "mean_difference": 0.262, "mean_absolute_difference_as_percent_of_the_mean_size": 15.0, "mean_absolute_difference_in_changes_between_members_as_percent_of_their_mean_size": 8.8}, "HSE06 against r²SCAN": {"on_each_member's_sign": {"agree": 2, "disagree": 0}, "on_each_pair's_order": {"agree": 1, "disagree": 0}, "mean_difference": 0.933, "mean_absolute_difference_as_percent_of_the_mean_size": 52.7, "mean_absolute_difference_in_changes_between_members_as_percent_of_their_mean_size": 4.8}}}, {"quantity": "the change in the gap between the host's band edges, at the undoped lattice, in eV", "methods_and_checks": ["Plane-wave PAW calculations in VASP 6.6.1 (our patched build) of ordered supercells with the undoped lattice, on r²SCAN's structures (with rVV10 in a layered host), with no spin–orbit coupling. Our own script unfolds their bands onto the host's. None of these functionals has the carriers' dynamical screening, which narrows a real doped crystal's gap, and only the hybrid has part of their exchange. The gap's narrowing by carriers missed our check: for Si in β-Ga₂O₃ and Zn in GaAs, HSE06 gave only about 12% of that inferred from measurements, and the meta-GGAs about 5%. For 11 isovalent dopants in tetrahedral hosts and In₂O₃, HSE06's change of gap, with the lattice free, always had the measured sign, and a median error of 0.02 eV, or 18% (15 to 34% in the meta-GGAs). It missed our check on the differences between one host's dopants. The array's shape matters. For 147 dopants in two shapes of cell, scaled to one concentration, r²SCAN's change of gap differed by a median of 0.012 eV (28% of it), and for one in ten by over 0.04 eV, or more than its own size. The edges are the host's own, at 0.19 of the way from Γ to H and at Γ, and each is the mean of any states that the dopant splits, at one k-point of the cell. Its own states, a split-off one or another valley may lie further into the gap."], "members": [{"member": "1.56% of the In sites (4.8×10²⁰ cm⁻³)", "note": "It takes the site In 24d, beside 6 O. Another site or form lies close, and the other methods might prefer it. ", "r²SCAN": 0.048, "TASK": 0.047, "LAK": 0.045}, {"member": "3.12% of the In sites (9.5×10²⁰ cm⁻³)", "note": "It takes the site In 24d, beside 6 O. Another site or form lies close, and the other methods might prefer it. ", "HSE06": 0.092, "r²SCAN": 0.096, "TASK": 0.096, "LAK": 0.09}, {"member": "6.25% of the In sites (1.9×10²¹ cm⁻³)", "note": "It takes the site In 24d, beside 6 O. Another site or form lies close, and the other methods might prefer it. ", "HSE06": 0.187, "r²SCAN": 0.196, "TASK": 0.197, "LAK": 0.183}], "agreement": {"margin": 0.01, "all methods": {"on_each_member's_sign": {"agree": 3, "disagree": 0}, "on_each_pair's_order": {"agree": 3, "disagree": 0}}, "TASK against r²SCAN": {"on_each_member's_sign": {"agree": 3, "disagree": 0}, "on_each_pair's_order": {"agree": 3, "disagree": 0}, "mean_difference": 0.0, "mean_absolute_difference_as_percent_of_the_mean_size": 0.6, "mean_absolute_difference_in_changes_between_members_as_percent_of_their_mean_size": 1.4}, "LAK against r²SCAN": {"on_each_member's_sign": {"agree": 3, "disagree": 0}, "on_each_pair's_order": {"agree": 3, "disagree": 0}, "mean_difference": -0.00733, "mean_absolute_difference_as_percent_of_the_mean_size": 6.5, "mean_absolute_difference_in_changes_between_members_as_percent_of_their_mean_size": 6.8}, "HSE06 against r²SCAN": {"on_each_member's_sign": {"agree": 2, "disagree": 0}, "on_each_pair's_order": {"agree": 1, "disagree": 0}, "mean_difference": -0.0065, "mean_absolute_difference_as_percent_of_the_mean_size": 4.5, "mean_absolute_difference_in_changes_between_members_as_percent_of_their_mean_size": 5.0}}}, {"quantity": "the change in the gap once the lattice is free, in eV", "methods_and_checks": ["Plane-wave PAW calculations in VASP 6.6.1 (our patched build) of ordered supercells with the undoped lattice, on r²SCAN's structures (with rVV10 in a layered host), with no spin–orbit coupling. Our own script unfolds their bands onto the host's. None of these functionals has the carriers' dynamical screening, which narrows a real doped crystal's gap, and only the hybrid has part of their exchange. The gap's narrowing by carriers missed our check: for Si in β-Ga₂O₃ and Zn in GaAs, HSE06 gave only about 12% of that inferred from measurements, and the meta-GGAs about 5%. For 11 isovalent dopants in tetrahedral hosts and In₂O₃, HSE06's change of gap, with the lattice free, always had the measured sign, and a median error of 0.02 eV, or 18% (15 to 34% in the meta-GGAs). It missed our check on the differences between one host's dopants. The array's shape matters. For 147 dopants in two shapes of cell, scaled to one concentration, r²SCAN's change of gap differed by a median of 0.012 eV (28% of it), and for one in ten by over 0.04 eV, or more than its own size. The edges are the host's own, at 0.19 of the way from Γ to H and at Γ, and each is the mean of any states that the dopant splits, at one k-point of the cell. Its own states, a split-off one or another valley may lie further into the gap. To that is added the undoped host's change of gap, in r²SCAN, under the strain that would free the doped cell."], "members": [{"member": "1.56% of the In sites (4.8×10²⁰ cm⁻³)", "note": "It takes the site In 24d, beside 6 O. Another site or form lies close, and the other methods might prefer it. ", "r²SCAN": 0.054, "TASK": 0.054, "LAK": 0.051}, {"member": "3.12% of the In sites (9.5×10²⁰ cm⁻³)", "note": "It takes the site In 24d, beside 6 O. Another site or form lies close, and the other methods might prefer it. ", "HSE06": 0.106, "r²SCAN": 0.11, "TASK": 0.109, "LAK": 0.104}, {"member": "6.25% of the In sites (1.9×10²¹ cm⁻³)", "note": "It takes the site In 24d, beside 6 O. Another site or form lies close, and the other methods might prefer it. ", "HSE06": 0.215, "r²SCAN": 0.223, "TASK": 0.224, "LAK": 0.21}], "agreement": {"margin": 0.01, "all methods": {"on_each_member's_sign": {"agree": 3, "disagree": 0}, "on_each_pair's_order": {"agree": 3, "disagree": 0}}, "TASK against r²SCAN": {"on_each_member's_sign": {"agree": 3, "disagree": 0}, "on_each_pair's_order": {"agree": 3, "disagree": 0}, "mean_difference": 0.0, "mean_absolute_difference_as_percent_of_the_mean_size": 0.5, "mean_absolute_difference_in_changes_between_members_as_percent_of_their_mean_size": 1.2}, "LAK against r²SCAN": {"on_each_member's_sign": {"agree": 3, "disagree": 0}, "on_each_pair's_order": {"agree": 3, "disagree": 0}, "mean_difference": -0.00733, "mean_absolute_difference_as_percent_of_the_mean_size": 5.7, "mean_absolute_difference_in_changes_between_members_as_percent_of_their_mean_size": 5.9}, "HSE06 against r²SCAN": {"on_each_member's_sign": {"agree": 2, "disagree": 0}, "on_each_pair's_order": {"agree": 1, "disagree": 0}, "mean_difference": -0.006, "mean_absolute_difference_as_percent_of_the_mean_size": 3.6, "mean_absolute_difference_in_changes_between_members_as_percent_of_their_mean_size": 3.5}}}, {"quantity": "the lattice's mean linear strain over the dopants' density, in Å³", "methods_and_checks": ["r²SCAN in VASP 6.6.1 (our patched build): the stress of an ordered supercell, relaxed at the undoped lattice, over the host's stiffness. Against measured lattices, for 17 dopants in Si, Ge, diamond, GaAs, GaSb and two oxides, the median error in the strain over the dopants' density was 0.25 Å³, or 9%, with every sign right, which passed our check. In those oxides, Nb's in SrTiO₃ was 1% too large, and Sn's in In₂O₃ 37% too small. It has no layered host."], "members": [{"member": "1.56% of the In sites (4.8×10²⁰ cm⁻³)", "note": "It takes the site In 24d, beside 6 O. Another site or form lies close, and the other methods might prefer it. ", "r²SCAN": -0.84}, {"member": "3.12% of the In sites (9.5×10²⁰ cm⁻³)", "note": "It takes the site In 24d, beside 6 O. Another site or form lies close, and the other methods might prefer it. ", "r²SCAN": -0.84}, {"member": "6.25% of the In sites (1.9×10²¹ cm⁻³)", "note": "It takes the site In 24d, beside 6 O. Another site or form lies close, and the other methods might prefer it. ", "r²SCAN": -0.84}]}]}